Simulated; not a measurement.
{"step": "MoH2Cp2* + O* → MoH2(Cp)* + cyclo[CH(O)CHCHCHCH]*", "abbreviations": {"Cp": "cyclopentadienyl, C5H5"}, "face": "Mo(110)", "about": "Part of a network of reactions for the thermal atomic layer deposition of Mo on itself. The slab was cut from the crystal at rev-vdW-DF2's lattice (a = 3.149 Å), and is 6.7 Å thick, with its lowest 50% of atoms held. In rev-vdW-DF2's tests of this slab with Cl, CO and an adatom, a finer k-mesh than the energies' moved an energy of adsorption by up to 0.03 eV (1.5%), a wider cell (where the site was the same) by 0.02 eV (0.8%), and more held layers by 0.02 eV (0.9%), where the percentages are of those energies' mean size. ", "method": "Plane-wave PAW DFT in our DFT code. rev-vdW-DF2 made the structures and vibrations, from starts that learned potentials proposed, and r²SCAN+rVV10, optB88-vdW and RPBE are single points on those structures. optB88-vdW is close kin to rev-vdW-DF2, so their agreement shows little, and RPBE has no dispersion, so it binds large fragments too weakly. A star marks what is adsorbed. Each fragment is alone in its cell on a clean face, where a film that grows is crowded and rough. Energies are electronic, with no zero-point energy unless they say so. The slab is Mo100, with its lowest 50 atoms held, in a cell of 1.75 nm² by 25 Å, with a dipole correction. Its k-mesh is 2×2 shifted for structures and 3×3 for energies, which are extrapolated from a Gaussian smearing of 0.2 eV. Each energy had a search for lower electronic states. rev-vdW-DF2's also tested for a magnet, and the other methods have spin only where it found one. Wavenumbers are with the slab held still, so by the reduced mass the stretch of a bond to one of its atoms is too low, by up to about half where that atom is much the lighter. Reactants and products are each at their lowest found, and apart, from runs that aren't among those timed here. For a metal complex that any cycle doses, a whole silane, H2, O2, O3 and N2O, that is only among the forms in which it lands from the gas. Atoms count as bonded within 1.22 times the sum of their covalent radii plus 0.1 Å, and hollows of different stacking aren't told apart.", "search": "The learned potential PET-MAD began 64 scans, and refined the lowest, which it also tried at 24 other places. Another learned potential climbed from 32 copies of the lowest tops. DFT tried 3 of the lowest paths, and a lower one may exist. Moves between sites and conformers are taken to be faster than the step. One calculator jumped between all these structures, which is the likely cause of any warning on its trajectory's energy.", "known_errors": ["Against 15 barriers of small molecules on Ru, Rh, Ir and NiAl, derived from measurements (three are those of functionals that match molecular beams, one of them RPBE), the mean absolute error was 0.41 eV (46% of the mean size) in rev-vdW-DF2, 0.50 (55%) in r²SCAN+rVV10, 0.35 (39%) in optB88-vdW and 0.16 (18%) in RPBE. On average rev-vdW-DF2 put the 7 from the gas 0.56 eV (77%) too low, the 5 splittings on the surface 0.29 eV (31%) too low and the 3 recombinations 0.28 eV (22%) too high. In rev-vdW-DF2, 29 differences between them of over 0.2 eV (0.87 on average) were 58% off, and 86% had the right sign. So rev-vdW-DF2 missed our pass mark (0.2 eV and 25%, with differences under 50% off and 85% right in sign). RPBE met it. Trends between faces are barely tested. No measured case had a halogen, a precursor or a large ligand, or was on Mo or a silicide.", "In all 26 whole reactions that were checked against tabulated enthalpies (of metal halides, carbonyls and RuO₄), all four methods put the way from the gaseous precursor to the film too far uphill, by a mean 1.6 to 1.9 eV a molecule (47% to 57% of the mean size). Their spread doesn't show this error, and how it's shared among the steps is unknown.", "A random 162 steps were searched again on PET-MAD alone, about three times as hard and from another seed. In rev-vdW-DF2 its top was over 0.1 eV lower (about 14% of a typical barrier) in 24, and that much higher in 11. Only 10 of the lower ones were converged saddles that lead to the products, and those were at most 0.5 eV lower.", "As a test of the program alone, VASP made r²SCAN+rVV10 single points on the same structures for 1099 steps of smaller fragments without spin. Its barriers differed from our DFT code's by a mean 0.004 eV (0.6% of their mean size), and by at most 0.03."], "outcome": "The top is a saddle that was converged on DFT's forces, with a negative curvature along its mode. DFT relaxations from its two sides gave the structures before and after it. Those could stop at 0.05 eV/Å, so either may be a shelf and no true minimum.", "top_above_the_reactants_eV": {"rev-vdW-DF2": 2.57, "r²SCAN+rVV10": 2.7, "optB88-vdW": 2.54, "RPBE": 2.51, "range": "0.19 eV, 7% of their mean size (0.16 eV without RPBE)"}, "reaction_energy_eV": {"rev-vdW-DF2": 1.33, "r²SCAN+rVV10": 1.35, "optB88-vdW": 1.26, "RPBE": 0.97, "range": "0.38 eV, 31% of their mean size (0.09 eV without RPBE)", "signs": "agree"}, "rates": {"about": "By transition-state theory, at kT/h over the highest in free energy of the top and the two sides, with no tunnelling, diffusion or count of equivalent paths. Where two fragments meet, a constant is per site, and is to be multiplied by both coverages. The adsorbate's atoms vibrate harmonically on a rigid slab, with imaginary modes and those under 50 cm⁻¹ raised to that, which understates the entropy of what is loosely bound.", "°C": [200, 300, 400], "forward": {"rev-vdW-DF2_zero_point_change_to_the_top_eV": 0.01, "rev-vdW-DF2_prefactor_over_the_top_at_300_°C_per_s": "1.0e+13", "log10_rate_constant_per_s": {"rev-vdW-DF2": [-14.4, -9.6, -6.2], "r²SCAN+rVV10": [-15.8, -10.7, -7.2], "optB88-vdW": [-14.1, -9.3, -6.0], "RPBE": [-13.8, -9.1, -5.8], "range": [2.0, 1.6, 1.4], "range_without_RPBE": [1.7, 1.4, 1.2]}}, "backward": {"rev-vdW-DF2_zero_point_change_to_the_top_eV": -0.08, "rev-vdW-DF2_prefactor_over_the_top_at_300_°C_per_s": "9.7e+12", "log10_rate_constant_per_s": {"rev-vdW-DF2": [0.5, 2.8, 4.3], "r²SCAN+rVV10": [-0.6, 1.8, 3.5], "optB88-vdW": [0.1, 2.4, 4.0], "RPBE": [-2.7, 0.1, 2.1], "range": [3.2, 2.7, 2.2], "range_without_RPBE": [1.1, 1.0, 0.8]}}}, "in_rev-vdW-DF2": {"apart": {"MoH2Cp2*": "Mo to 4 Mo; C to 2 Mo (×4); C to 1 Mo; H to 1 Mo (×2)", "O*": "O to 3 Mo", "MoH2(Cp)*": "Mo to 4 Mo; H to 2 Mo (×2)", "cyclo[CH(O)CHCHCHCH]*": "O to 2 Mo; C to 1 Mo (×2); C to 3 Mo; C to 2 Mo"}, "along_the_path": {"before": {"eV_against_the_top_on_the_structures_mesh": -2.48, "parting_Mo1–C10_Å": 2.38, "forming_C2–O24_Å": 2.81, "bonded": "Mo to 4 Mo; C to 1 Mo (×3); C to 2 Mo; C to 3 Mo; H to 1 Mo (×2); O to 3 Mo"}, "top": {"eV_against_the_top_on_the_structures_mesh": 0.0, "parting_Mo1–C10_Å": 2.62, "forming_C2–O24_Å": 1.73, "bonded": "Mo to 4 Mo; C to 1 Mo (×2); C to 2 Mo (×3); H to 1 Mo; H to 2 Mo; O to 3 Mo"}, "after": {"eV_against_the_top_on_the_structures_mesh": -0.97, "parting_Mo1–C10_Å": 4.34, "forming_C2–O24_Å": 1.52, "bonded": "Mo to 4 Mo; C to 1 Mo (×3); C to 2 Mo (×2); H to 2 Mo (×2); O to 3 Mo"}}, "at_the_top": {"bonds_to_the_slab_Å": {"Mo1–Mo(s)": [2.63, 2.72, 3.0, 3.22], "C2–Mo(s)": [2.45], "C4–Mo(s)": [2.43, 2.62], "C6–Mo(s)": [2.18], "C8–Mo(s)": [2.41, 2.68], "C10–Mo(s)": [2.3, 2.59], "H22–Mo(s)": [1.91], "H23–Mo(s)": [2.0, 2.14], "O24–Mo(s)": [2.05, 2.24, 2.35]}, "own_bonds_Å": {"C2–C4": 1.5, "C4–C6": 1.46, "C6–C8": 1.45, "Mo1–C10": 2.62, "C2–C10": 1.56, "C8–C10": 1.53, "Mo1–H11": 2.05, "Mo1–C12": 2.36, "Mo1–C14": 2.34, "C12–C14": 1.42, "Mo1–C16": 2.32, "C14–C16": 1.43, "Mo1–C18": 2.31, "C16–C18": 1.43, "Mo1–C20": 2.33, "C12–C20": 1.42, "C18–C20": 1.43, "Mo1–H22": 1.82, "Mo1–H23": 1.84, "C2–O24": 1.73}, "bader_charge_e": -2.02, "bader_charges_e": {"Mo1": 0.84, "C2": 0.15, "C4": -0.27, "C6": -0.18, "C8": -0.27, "C10": -0.34, "C12": -0.12, "C14": -0.12, "C16": -0.14, "C18": -0.14, "C20": -0.13, "O24": -0.99}, "work_function_eV": {"clean": 4.84, "with_it": 3.94}, "d_band_centre_of_the_bonded_atoms_when_clean_eV": -0.2, "largest_move_of_a_slab_atom_Å": 0.12, "wavenumbers_cm-1": "451i 37 52 71 112 113 127 140 156 207 240 288 333 345 348 357 385 466 529 546 575 581 587 641 648 671 676 778 781 792 804 809 812 819 846 862 875 887 943 962 980 988 994 1011 1032 1043 1047 1099 1115 1132 1146 1180 1241 1253 1275 1281 1321 1337 1350 1401 1405 1407 2497 2915 2971 2982 3096 3118 3125 3132 3147 3152", "structure_Å": "Mo1 0.00 0.00 2.20; C2 -0.56 -3.91 2.33; H3 -0.08 -4.05 3.30; C4 -1.79 -4.71 2.03; H5 -1.84 -5.74 2.42; C6 -2.94 -3.83 2.26; H7 -3.84 -4.12 2.81; C8 -2.50 -2.47 2.03; H9 -3.06 -1.63 2.47; C10 -0.97 -2.43 2.04; H11 -0.54 -1.84 2.91; C12 0.07 0.06 4.55; H13 -0.16 -0.82 5.15; C14 1.36 0.41 4.06; H15 2.28 -0.14 4.23; C16 1.23 1.62 3.31; H17 2.04 2.19 2.87; C18 -0.15 2.00 3.33; H19 -0.57 2.91 2.90; C20 -0.87 1.03 4.10; H21 -1.93 1.04 4.31; H22 1.47 -1.03 1.92; H23 -1.74 0.08 1.61; O24 0.78 -4.58 1.47; Mo(s) -1.12 -1.27 0.07; Mo(s) -2.02 1.35 0.08; Mo(s) 1.71 -1.18 0.03; Mo(s) 0.72 1.37 0.07; Mo(s) -0.21 -3.69 -0.09; Mo(s) -1.99 -6.37 0.01; Mo(s) -2.96 -3.82 0.08; Mo(s) 0.77 -6.33 0.08; Mo(s) 2.52 -3.80 0.09"}}, "notes": ["Whatever has over nine atoms other than H is in a wider cell than the rest. Each energy is taken against its own cell's clean slab."], "notes_on_the_results": {"doubts": ["MoH2Cp2* has a ring that lies on the slab, and holds its Mo by only one carbon, so it's well on the way to splitting."]}, "run_times": ["a search for a fragment's poses with the learned potential PET-MAD (123 atoms): 732 s on 16 vCPUs (AMD EPYC).", "a search for a step's saddles with the learned potential PET-MAD (124 atoms): 6,366 s on 16 vCPUs (AMD EPYC).", "rev-vdW-DF2 search for a saddle and its ends in our DFT code, with the learned potential PET-MAD choosing the steps, 2 runs (124 atoms): 3,301 to 3,446 s each on 16 vCPUs (AMD EPYC).", "rev-vdW-DF2 relaxation of a slab in our DFT code (100 atoms): 112 s on 16 vCPUs (AMD EPYC).", "rev-vdW-DF2 single point on a slab in our DFT code, with a search for lower electronic states, 3 runs (100 to 124 atoms): 64 to 881 s each on 16 vCPUs (AMD EPYC).", "r²SCAN+rVV10 single point on a slab in our DFT code, with a search for lower electronic states, 2 runs (100 to 124 atoms): 253 to 531 s each on 16 vCPUs (AMD EPYC).", "optB88-vdW single point on a slab in our DFT code, with a search for lower electronic states, 2 runs (100 to 124 atoms): 78 to 155 s each on 16 vCPUs (AMD EPYC).", "RPBE single point on a slab in our DFT code, with a search for lower electronic states, 2 runs (100 to 124 atoms): 63 to 152 s each on 16 vCPUs (AMD EPYC).", "searches for saddles and their ends with a learned potential, and not DFT (124 atoms): 27 s on one shared H100.", "rev-vdW-DF2 force constants of an adsorbate by finite differences in our DFT code, 4 runs (124 atoms): 1,767 to 3,195 s each on 16 vCPUs (AMD EPYC)."]}